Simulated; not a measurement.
{"title": "The residual resistivity of Al3Nb (D022) with a long-range order of 0.89", "composition, at.%": {"Al": 75.0, "Nb": 25.0}, "the perfect crystal": "Al3Nb (D022), I4/mmm (139)", "series": ["The residual resistivity of Al3Nb (D022) as it loses its order", "The residual resistivity of aluminides with a long-range order of about 0.9"], "method": "The Kubo–Greenwood formula, summed by our own script on the levels and velocities of plane-wave PAW DFT in VASP 6.6.1, in r²SCAN, PBEsol and LDA, all on structures that PBEsol relaxed at 400 eV on 2×2×2 k-points. Each method has one self-consistent run on each cell, on 8 other inequivalent k-points, at 400 eV, with a Gaussian smearing of 0.1 eV and the PBE PAW datasets Al and Nb_pv. The runs have no spin, and no moments were tried. A periodic cell conducts perfectly by itself, so each one's conductivity, as a mean over directions, was summed with an added scattering rate η of 0.1 to 0.5 eV (a Lorentzian's half width), and fitted to 1/(ρ + aη) + cη. The result is the cells' mean ρ, and the extrapolation is our own. The atoms are at rest, so it leaves out phonons, as well as grain boundaries, surfaces, spin–orbit coupling and localisation beyond the cell.", "structures found by": "Three supercells of different shapes each had 144 Al and 48 Nb sites. In each, 4 random atoms of each element swapped places. The long-range order is 1 less the shares of each element's sites that hold the other, so that 0 is random. Each cell was shaken and relaxed on the learned potential PET-MAD, and PBEsol then relaxed its atoms and its cell. The disorder is frozen in, and wasn't annealed. We didn't calculate whether the crystal would hold so much, or would hold it in this form, so a real film may instead have other defects, clusters or a second phase.", "our tests": "We compared about 680 of our results with about 3 defects for each 100 sites, in PBEsol, with the dilute limit by another method and program, which they needn't match exactly. In hosts with ample carriers, about 530 defects with no spin gave a median of 0.99 times that limit, with four fifths between 0.78 and 1.22 times, and all between 0.3 and 2.5. Another 70 weak scatterers, whose limit is under 5 µΩ·cm, gave 0.8 to 2.3 times, and 34 that were run with spin 0.2 to 1.9. In semimetals and other hosts with few carriers, 46 gave 0.1 to 3.3 times. That leaves out the cases that we call unresolved and ten whose guests lay in another place, and no larger amount was compared. The functionals share these errors, so their spread is no bound on them.", "lab check": "This method narrowly passed its lab check on crystals. r²SCAN (or PBEsol, for three with moments) was off by a factor of 1.32 on average, where our limit for passing is 1.35, against the measured residual resistivities of 21 crystals with 2 to 26% of vacancies or solutes. It gave 0.6 to 1.3 times the measured value, but 3.5 times for one nitride whose perfect crystal is unstable. It put in the right order all ten pairs that differ only in amount, and whose measured values differ by over 20%. None had interstitials or exchanged atoms, and none was of NiAl, TiN, Ru, Mo, Rh or Ir.", "doubts": ["The perfect crystal should give zero, but gives 37 µΩ·cm in r²SCAN, 58 µΩ·cm in PBEsol and 57 µΩ·cm in LDA, as the fit can take low transitions between a crystal's own bands for scattering. This value may be too high by about as much.", "Some of these results are doubtful; see the notes after them."], "results": {"r²SCAN": {"the residual resistivity, in µΩ·cm": 366, "the same from each cell alone, µΩ·cm": [401, 338, 359], "the same from η of 0.2 to 0.6 eV, µΩ·cm": 372, "the same for the perfect crystal, which should give zero, µΩ·cm": 36.5, "states at the Fermi level, per eV and atom": 0.24, "the perfect crystal's states there": 0.14, "energy over the perfect crystal, eV per atom": 0.099}, "PBEsol": {"the residual resistivity, in µΩ·cm": 348, "the same from each cell alone, µΩ·cm": [387, 321, 336], "the same from η of 0.2 to 0.6 eV, µΩ·cm": 352, "the same for the perfect crystal, which should give zero, µΩ·cm": 58.0, "states at the Fermi level, per eV and atom": 0.27, "the perfect crystal's states there": 0.15, "energy over the perfect crystal, eV per atom": 0.09}, "LDA": {"the residual resistivity, in µΩ·cm": 349, "the same from each cell alone, µΩ·cm": [387, 322, 339], "the same from η of 0.2 to 0.6 eV, µΩ·cm": 353, "the same for the perfect crystal, which should give zero, µΩ·cm": 56.7, "states at the Fermi level, per eV and atom": 0.28, "the perfect crystal's states there": 0.15, "energy over the perfect crystal, eV per atom": 0.093}}, "the methods' range, as % of their mean": 5, "each element's rough share of the states at the Fermi level within the atoms' spheres, in r²SCAN, %": {"Al": 17, "Nb": 83}, "the relaxed cells, in PBEsol": {"density, g/cm³": 4.54, "the perfect crystal's density, g/cm³": 4.6, "swelling over the perfect crystal with as many sites, % by volume (unsure by 0.5 points or more)": 1.3, "the largest principal strain of any cell against the perfect crystal, at equal volumes, % (unsure by up to 2 points)": 1.2, "rms move of the atoms from their sites, Å": 0.05, "shortest and typical distance from an atom of the first element to the nearest of the second, Å": {"Nb–Nb": [2.77, 3.8], "Nb–Al": [2.67, 2.71], "Al–Al": [2.64, 2.71]}}, "the first cell": {"vectors, Å": [[-7.699, 7.705, -8.516], [3.855, 11.586, 8.537], [11.591, 3.86, -8.547]], "atoms, Å": [["Al", 3.88, 11.56, -12.82], ["Al", -5.73, 7.7, -6.4], ["Al", 11.59, 5.82, -6.42], ["Al", 11.58, 3.88, -8.56], ["Al", -1.89, 9.63, -8.52], ["Al", 0.03, 9.65, -10.67], ["Al", -1.89, 11.56, -10.63], ["Al", -3.85, 7.7, -4.25], ["Al", -1.92, 7.71, -6.38], ["Al", -3.83, 9.63, -6.37], ["Al", 9.66, 9.64, -8.53], ["Al", -0.03, 5.76, -2.12], ["Al", -1.92, 7.72, -2.11], ["Al", 0.02, 7.71, -4.18], ["Al", 1.94, 7.72, -6.41], ["Al", 0.02, 9.61, -6.37], ["Al", 1.94, 9.64, -8.53], ["Al", 3.86, 9.65, -10.68], ["Al", 1.95, 11.56, -10.68], ["Al", 3.88, 15.38, -12.78], ["Al", -5.76, 11.54, -6.36], ["Al", 11.61, 9.6, -6.39], ["Al", 1.94, 5.77, 0.0], ["Al", 3.9, 5.75, -2.1], ["Al", 3.87, 7.71, -4.21], ["Al", 5.79, 7.73, -6.42], ["Al", 3.89, 9.63, -6.4], ["Al", 5.78, 9.65, -8.54], ["Al", 7.73, 9.66, -10.67], ["Al", 5.78, 11.57, -10.66], ["Al", -3.85, 11.53, -4.18], ["Al", -1.89, 11.51, -6.36], ["Al", -3.87, 13.46, -6.34], ["Al", -1.87, 13.46, -8.48], ["Al", 0.04, 13.47, -10.66], ["Al", 5.82, 7.71, -2.14], ["Al", 7.74, 7.7, -4.28], ["Al", 9.65, 7.72, -6.42], ["Al", 7.73, 9.62, -6.39], ["Al", 1.94, 13.47, -8.53], ["Al", 3.86, 13.47, -10.65], ["Al", 1.95, 15.41, -10.66], ["Al", 9.66, 13.54, -8.45], ["Al", 0.01, 9.65, -2.1], ["Al", -1.9, 11.53, -2.08], ["Al", 0.04, 11.55, -4.22], ["Al", 1.96, 11.54, -6.37], ["Al", 0.09, 13.49, -6.37], ["Al", 11.59, 11.53, -4.3], ["Al", 1.9, 7.67, 2.17], ["Al", 0.06, 9.66, 2.08], ["Al", 1.99, 9.61, 0.01], ["Al", 3.91, 9.65, -2.12], ["Al", 1.97, 11.56, -2.1], ["Al", 3.89, 11.54, -4.26], ["Al", 5.81, 11.58, -6.4], ["Al", 3.85, 13.49, -6.41], ["Al", 5.8, 13.48, -8.43], ["Al", 7.73, 13.43, -10.66], ["Al", 5.76, 15.37, -10.63], ["Al", 5.78, 17.34, -8.53], ["Al", -3.86, 13.49, -2.11], ["Al", 13.49, 11.55, -2.16], ["Al", 3.85, 7.72, 4.26], ["Al", -1.87, 15.44, -6.37], ["Al", 5.79, 9.65, 0.07], ["Al", 7.71, 9.62, -2.15], ["Al", 5.82, 11.55, -2.15], ["Al", 7.74, 11.58, -4.36], ["Al", 9.68, 11.51, -6.43], ["Al", 0.05, 15.46, -4.27], ["Al", 1.96, 15.44, -6.39], ["Al", 7.74, 9.67, 2.12], ["Al", 9.62, 9.64, -0.03], ["Al", 3.87, 17.33, -10.66], ["Al", 9.61, 11.53, -2.17], ["Al", -1.9, 13.49, -0.03], ["Al", 0.09, 13.51, -2.14], ["Al", -1.9, 15.47, -2.14], ["Al", -1.87, 13.5, -4.22], ["Al", 11.57, 15.51, -4.3], ["Al", 1.93, 11.65, 2.16], ["Al", 0.03, 13.55, 2.13], ["Al", 1.97, 13.54, 0.02], ["Al", 3.9, 13.52, -2.12], ["Al", 1.98, 15.45, -2.14], ["Al", 3.88, 15.46, -4.28], ["Al", 5.76, 15.43, -6.39], ["Al", 3.86, 17.37, -6.42], ["Al", 13.5, 13.49, -0.03], ["Al", -3.87, 17.34, -2.1], ["Al", 13.47, 15.47, -2.13], ["Al", 3.85, 11.61, 4.25], ["Al", 5.8, 11.6, 2.15], ["Al", 3.88, 13.54, 2.18], ["Al", 5.8, 13.52, 0.01], ["Al", 7.68, 13.51, -2.14], ["Al", 5.81, 15.47, -2.15], ["Al", 7.74, 15.45, -4.38], ["Al", 9.73, 15.52, -6.43], ["Al", 7.73, 17.41, -6.39], ["Al", 7.7, 15.36, -8.51], ["Al", -1.9, 17.36, -0.01], ["Al", 0.05, 17.37, -2.14], ["Al", -1.88, 19.3, -2.1], ["Al", 7.74, 11.61, 4.26], ["Al", 9.64, 11.59, 2.09], ["Al", 7.69, 13.5, 2.13], ["Al", 9.63, 13.51, -0.01], ["Al", 11.57, 13.5, -2.17], ["Al", 9.62, 15.5, -2.19], ["Al", 9.64, 13.51, -4.3], ["Al", 3.89, 19.31, -4.28], ["Al", 5.78, 19.29, -6.43], ["Al", 3.89, 21.18, -6.43], ["Al", -3.85, 3.89, -4.26], ["Al", 1.95, 15.46, 2.14], ["Al", -3.83, 5.78, -6.41], ["Al", 1.96, 17.36, 0.0], ["Al", 3.88, 17.38, -2.13], ["Al", 1.96, 19.3, -2.13], ["Al", 9.63, 5.81, -8.54], ["Al", 0.0, 1.99, -2.12], ["Al", -1.94, 3.88, -2.12], ["Al", 0.0, 3.88, -4.24], ["Al", 5.79, 15.46, 2.17], ["Al", 0.01, 5.81, -6.39], ["Al", 1.94, 5.81, -8.53], ["Al", 7.72, 17.41, -2.16], ["Al", 1.94, 7.72, -10.68], ["Al", 7.72, 19.32, -4.27], ["Al", 9.69, 19.3, -6.44], ["Al", 7.74, 21.17, -6.43], ["Al", -5.74, 9.65, -8.5], ["Al", -3.83, 9.66, -10.63], ["Al", 1.95, 3.87, -2.09], ["Al", 3.88, 3.86, -4.29], ["Al", 3.85, 5.83, -6.4], ["Al", 5.78, 5.82, -8.51], ["Al", 11.56, 17.43, -2.14], ["Al", 5.79, 7.75, -10.68], ["Al", 7.72, 3.86, -4.33], ["Al", 9.6, 3.86, -6.43], ["Al", 7.74, 5.83, -6.43], ["Nb", 9.65, 13.53, 4.23], ["Nb", -3.82, 7.71, -8.53], ["Nb", -1.93, 5.79, -4.27], ["Nb", 0.01, 7.71, -8.53], ["Nb", 1.96, 9.65, -12.83], ["Nb", 0.0, 3.85, 0.02], ["Nb", 1.95, 7.69, -2.07], ["Nb", 1.93, 5.8, -4.23], ["Nb", 3.86, 7.74, -8.55], ["Nb", 5.8, 9.65, -12.85], ["Nb", -3.8, 11.56, -8.46], ["Nb", 5.81, 5.78, -4.3], ["Nb", 7.72, 7.75, -8.56], ["Nb", 9.66, 5.78, -4.3], ["Nb", -1.92, 9.63, -4.24], ["Nb", 0.02, 11.56, -8.49], ["Nb", 0.0, 7.68, -0.03], ["Nb", 1.97, 9.62, -4.24], ["Nb", 3.85, 11.55, -8.54], ["Nb", 5.8, 13.46, -12.81], ["Nb", 5.82, 17.29, -12.74], ["Nb", 3.82, 9.63, 2.17], ["Nb", 3.93, 7.65, 0.05], ["Nb", 5.81, 9.61, -4.27], ["Nb", 7.85, 13.58, -6.39], ["Nb", 7.72, 11.53, -8.54], ["Nb", 0.03, 15.4, -8.5], ["Nb", 9.67, 9.6, -4.27], ["Nb", 0.07, 11.63, -0.03], ["Nb", 1.98, 13.51, -4.26], ["Nb", 3.83, 15.41, -8.54], ["Nb", 1.88, 9.69, 4.27], ["Nb", 3.89, 11.61, 0.06], ["Nb", 5.75, 13.51, -4.27], ["Nb", 5.81, 9.71, 4.27], ["Nb", 7.72, 11.58, -0.03], ["Nb", 11.54, 11.58, -0.07], ["Nb", 0.03, 15.44, -0.03], ["Nb", 1.97, 17.39, -4.27], ["Nb", 1.94, 13.55, 4.32], ["Nb", 3.89, 15.46, 0.02], ["Nb", 5.79, 17.4, -4.27], ["Nb", 7.75, 19.27, -8.56], ["Nb", 5.79, 13.53, 4.33], ["Nb", 5.81, 3.86, -6.43], ["Nb", 7.72, 15.46, 0.0], ["Nb", 9.67, 17.44, -4.28], ["Nb", 11.54, 15.44, -0.02]]}, "notes_on_the_results": {"doubts": ["Above about 300 µΩ·cm, localisation and the functionals' too small gaps matter, so the true value may be far higher.", "The perfect crystal has few or slow carriers, which so few k-points sample poorly, so with few or weak defects the value may be off severalfold."]}, "run_times": ["relaxations with the learned potential PET-MAD, and not DFT, 4 runs (192 atoms): 24 to 29 s each on 4 vCPUs (Intel Xeon).", "PBEsol relaxation, in VASP, 4 runs (192 atoms): 387 to 1,225 s each on 32 vCPUs (AMD EPYC).", "r²SCAN single point with optical matrix elements, in VASP, 6 runs (192 atoms): 1,126 to 2,518 s each on 32 vCPUs (AMD EPYC, Intel Xeon).", "PBEsol single point with optical matrix elements, in VASP, 6 runs (192 atoms): 732 to 1,407 s each on 32 vCPUs (AMD EPYC, Intel Xeon).", "LDA single point with optical matrix elements, in VASP, 6 runs (192 atoms): 772 to 2,165 s each on 32 vCPUs (AMD EPYC, Intel Xeon)."]}